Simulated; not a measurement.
{"reaction": "Si(SiH3)(OMe)3 → Si(SiH3)(OMe)2 + OMe", "what": "Loss of OMe from trimethoxy(silyl)silane as a radical, in the gas", "ligands": {"SiH3": "silyl", "OMe": "methoxo"}, "about": "Each species is calculated as one uncharged molecule in vacuum, in its lowest form found, whatever its form in a real solid, liquid or vapour. Molecules are chosen to fill series, and some have never been made.", "series": ["Loss of OMe from M(SiH3)(OMe)3 as a radical, in the gas", "Loss of X from Si(SiH3)X3 as a radical, in the gas", "Loss of OMe from Si(OMe)3Z as a radical, in the gas"], "method": {"program": "The DFT code, in Gaussian basis sets, with all electrons and scalar relativity (X2C).", "structures": "Shapes, conformers and spins were searched with the learned potential OrbMol-v2. The lowest few of each spin were then relaxed in PBE0-D3(BJ), which also gave the harmonic vibrations. That used x2c-TZVPPall on C and H, and the energies' basis on other atoms.", "energies": "Single points on those structures, each with a search for lower electronic states, in x2c-TZVPPall (quadruple zeta from K on) with added diffuse functions, and with no counterpoise correction. Open shells are unrestricted, and so is a singlet where that lowers it. Each species has the spin that is lowest in ωB97M-V, which is the main method. ωB97M(2) is a double hybrid.", "CCSD(T)": "On restricted Hartree–Fock orbitals, in x2c-TZVPPall, plus MP2's change on going to x2c-QZVPPall with added diffuse functions. Hf to Hg instead have cc-pwCVTZ-PP and cc-pwCVQZ-PP, with core potentials. The valence is correlated, with any shells just under it, and the rest is frozen. It isn't extrapolated to a complete basis.", "thermal_terms": "An ideal gas at 1 bar, of rigid rotors with PBE0-D3(BJ)'s unscaled harmonic vibrations. The entropy of modes under about 100 cm⁻¹ is damped by Grimme's formula. Only one conformer counts, so entropies and free energies of floppy molecules are rough. All the methods share these terms, and the spin–orbit shift.", "charges_and_bond_orders": "Intrinsic charges and spin populations come from the DFT code's own form of intrinsic atomic orbitals, and bond orders are Wiberg–Mayer indices in similar orbitals.", "spin_orbit_coupling": "Only degenerate radicals' first-order lowering is counted, from their PBE0 orbitals, or for a free atom from the DFT code's built-in PBE atom."}, "check_against_measurements": "This reaction counts as unchecked, as the check had too few cases like it. On 36 measured main-group bond enthalpies (nearly all to H, halogens or alkyls, and none of them to Ga or In), ωB97M-V is off by a mean of 10 kJ/mol (3.1%), and passes the marks that were set beforehand.", "check_of_the_search": "Of 139 random reactions that were searched again, with 2.5 times the effort and other random starts, 0 of 263 species and 2 of 32 saddles came out over 4 kJ/mol lower. The largest fall in a barrier was 41 kJ/mol (13%). The reaction enthalpies moved by a mean of 0.1 kJ/mol (0.04%). That leaves out 1 whose repeat hadn't ended.", "products_less_reactants": {"enthalpy_at_298_K_kJ_per_mol": {"ωB97M-V": 490.1, "PBE0-D3(BJ)": 460.3, "r²SCAN-D4": 456.4, "ωB97M(2)": 494.2, "CCSD(T)": 498.8}, "agreement": "The 5 values agree on its sign. They span 42 kJ/mol, or 9% of ωB97M-V's.", "its_parts_kJ_per_mol": {"ωB97M-V electronic energy": 507.5, "spin–orbit shift": -0.8, "PBE0-D3(BJ) zero-point energy": -19.4, "heating to 298 K": 2.8}, "PBE0-D3(BJ)_entropy_at_298_K_J_per_mol_K": 180, "ωB97M-V_Gibbs_energy_at_1_bar_kJ_per_mol": {"298 K": 436, "500 K": 398, "700 K": 360}, "D3(BJ)_dispersion's_part_of_PBE0's_value_kJ_per_mol": 10.0}, "the_broken_bond_in_PBE0-D3(BJ)": {"ligand": "OMe", "distances_Å": {"Si–O": 1.641}, "bond_order": 0.75, "relaxed_force_constant_N_per_m": 449, "ligand's_intrinsic_charge_e": -0.46, "electronic_energy_to_part_the_unrelaxed_fragments_kJ_per_mol": 485, "their_relaxation_afterwards_kJ_per_mol": {"the rest": -2, "the ligand": -6}}, "ceilings_on_the_rate": {"method": "A rough ceiling, as no path was searched: the equilibrium constant, times the rate at which the two products would rejoin if every collision of hard spheres 5 Å across did so, and at most kT/h. A barrier to rejoining, a change of spin or the need to line up makes the real rate lower, perhaps by powers of ten. It's the forward rate alone, in the high-pressure limit, so a small molecule at a reactor's pressure can be far slower, and a surface far faster. The rates aren't checked against measurements, and an error of 10 kJ/mol changes one 8-fold at 300 °C. The methods share their entropies, whose error can be tenfold too, and isn't in the spread.", "200 °C": {"log10_of_the_rate_per_s": {"ωB97M-V": -34.6, "PBE0-D3(BJ)": -31.3, "r²SCAN-D4": -30.9, "ωB97M(2)": -35.1, "CCSD(T)": -35.6}, "spread_across_methods_in_powers_of_ten": 4.7, "in_ωB97M-V": {"set_by": "the products' parting", "ΔH_kJ_per_mol": 490, "log10_of_the_prefactor_of_exp(−ΔH/RT)_per_s": 19.4}}, "300 °C": {"log10_of_the_rate_per_s": {"ωB97M-V": -25.2, "PBE0-D3(BJ)": -22.5, "r²SCAN-D4": -22.1, "ωB97M(2)": -25.6, "CCSD(T)": -26.0}, "spread_across_methods_in_powers_of_ten": 3.9, "in_ωB97M-V": {"set_by": "the products' parting", "ΔH_kJ_per_mol": 489, "log10_of_the_prefactor_of_exp(−ΔH/RT)_per_s": 19.4}}, "400 °C": {"log10_of_the_rate_per_s": {"ωB97M-V": -18.5, "PBE0-D3(BJ)": -16.2, "r²SCAN-D4": -15.9, "ωB97M(2)": -18.8, "CCSD(T)": -19.2}, "spread_across_methods_in_powers_of_ten": 3.3, "in_ωB97M-V": {"set_by": "the products' parting", "ΔH_kJ_per_mol": 488, "log10_of_the_prefactor_of_exp(−ΔH/RT)_per_s": 19.3}}}, "species": [{"species": "Si(SiH3)(OMe)3", "name": "trimethoxy(silyl)silane", "formula": "C3H12O3Si2", "spin": "singlet", "starts_relaxed": {"by the learned potential": 32, "by DFT, until clearly higher": 3}, "in_PBE0-D3(BJ)": {"bonds_to_the_centre": [{"ligand": "SiH3", "count": 1, "distances_Å": {"Si–Si": 2.338}, "bond_order": 0.88, "relaxed_force_constant_N_per_m": 172, "ligand's_intrinsic_charge_e": -0.1}, {"ligand": "OMe", "count": 3, "distances_Å": {"Si–O": 1.632}, "bond_order": 0.77, "relaxed_force_constant_N_per_m": 473, "ligand's_intrinsic_charge_e": -0.45}], "angles_degrees": {"O–Si–O": [105, 108, 112], "O–Si–Si": [106, 112, 113]}, "centre's_charge_e": {"intrinsic": 1.45}, "dipole_moment_D": 1.43, "highest_filled_level_eV": -7.67, "orbital_gap_eV": 7.46, "zero_point_energy_kJ_per_mol": 402.8, "entropy_at_298_K_J_per_mol_K": 487, "strongest_harmonic_infrared_bands_[cm⁻¹,km/mol]": [[720, 190], [879, 128], [1140, 576], [1213, 262], [2205, 150]], "atoms_Å": "Si 0.000 0.000 0.000; Si 1.523 -0.918 -1.518; H 2.647 -1.597 -0.817; H 0.856 -1.903 -2.407; H 2.104 0.161 -2.364; C -0.902 2.248 -1.183; O -1.128 0.938 -0.714; H -0.170 2.259 -1.997; H -0.544 2.898 -0.381; H -1.846 2.639 -1.564; C -1.843 -1.139 1.595; O -0.756 -1.262 0.699; H -2.094 -2.135 1.960; H -2.715 -0.713 1.094; H -1.585 -0.505 2.449; C 1.766 0.544 1.962; O 0.739 0.972 1.096; H 2.096 1.402 2.549; H 2.626 0.154 1.408; H 1.413 -0.234 2.645"}}, {"species": "Si(SiH3)(OMe)2", "name": "dimethoxo(silyl)silicon", "formula": "C2H9O2Si2", "spin": "doublet", "⟨S²⟩_in_ωB97M-V": 0.752, "starts_relaxed": {"by the learned potential": 32, "by DFT, until clearly higher": 3}, "in_PBE0-D3(BJ)": {"bonds_to_the_centre": [{"ligand": "SiH3", "count": 1, "distances_Å": {"Si–Si": 2.363}, "bond_order": 0.94, "relaxed_force_constant_N_per_m": 138, "ligand's_intrinsic_charge_e": -0.04}, {"ligand": "OMe", "count": 1, "distances_Å": {"Si–O": 1.638}, "bond_order": 0.87, "relaxed_force_constant_N_per_m": 456, "ligand's_intrinsic_charge_e": -0.43}, {"ligand": "OMe", "count": 1, "distances_Å": {"Si–O": 1.651}, "bond_order": 0.82, "relaxed_force_constant_N_per_m": 425, "ligand's_intrinsic_charge_e": -0.44}], "angles_degrees": {"O–Si–O": [106], "O–Si–Si": [107, 113]}, "centre's_charge_e": {"intrinsic": 0.92, "Bader": 1.58}, "centre's_intrinsic_spin_population": 0.71, "dipole_moment_D": 1.44, "highest_filled_level_eV": -5.3, "orbital_gap_eV": 3.27, "zero_point_energy_kJ_per_mol": 287.9, "entropy_at_298_K_J_per_mol_K": 433, "strongest_harmonic_infrared_bands_[cm⁻¹,km/mol]": [[740, 116], [858, 242], [1137, 339], [1145, 151], [1207, 161]], "atoms_Å": "Si 0.000 0.000 0.000; Si 1.833 0.646 1.344; H 2.421 -0.571 1.961; H 2.853 1.259 0.450; H 1.488 1.623 2.414; C -2.509 -0.785 0.692; O -1.155 -0.554 1.021; H -2.603 -1.599 -0.033; H -2.973 0.113 0.279; H -3.031 -1.070 1.605; C -0.043 1.969 -1.866; O -0.677 1.260 -0.825; H -0.761 2.680 -2.276; H 0.825 2.525 -1.499; H 0.283 1.300 -2.668"}}, {"species": "OMe", "name": "methoxyl radical", "formula": "CH3O", "smiles": "C[O]", "spin": "doublet", "⟨S²⟩_in_ωB97M-V": 0.754}], "run_times": ["search over shapes, conformers and spins, with the learned potential OrbMol-v2, 3 runs (5 to 20 atoms): 16 to 69 s each on 4 vCPUs (AMD EPYC).", "PBE0-D3(BJ) relaxations and vibrations, in the DFT code, 2 runs (15 to 20 atoms): 156 to 190 s each on 8 vCPUs (AMD EPYC).", "single points in four functionals, with PBE0's charges and bond orders, in the DFT code, 2 runs (15 to 20 atoms): 58 to 100 s each on 8 vCPUs (AMD EPYC).", "PBE0-D3(BJ) relaxations and vibrations, in the DFT code (5 atoms): 26 s on 4 vCPUs (AMD EPYC).", "single points in four functionals, with PBE0's charges and bond orders, in the DFT code (5 atoms): 17 s on 4 vCPUs (AMD EPYC).", "CCSD(T) in a triple-zeta basis, and MP2 in a quadruple-zeta one, in the DFT code, 2 runs (15 to 20 atoms): 425 to 718 s each on 16 vCPUs (AMD EPYC, Intel Xeon).", "CCSD(T) in a triple-zeta basis, and MP2 in a quadruple-zeta one, in the DFT code (5 atoms): 16 s on 4 vCPUs (AMD EPYC).", "PBE0-D3(BJ) single points of the two unrelaxed fragments, in the DFT code (15 atoms): 9 s on 4 vCPUs (AMD EPYC)."]}